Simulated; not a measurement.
{"series": "CH3C(C)CHC(CH3)CH2O* → CH3C(C)CHC(CH3)CHO* + H*, on the clean faces of conductors", "what_changes": "the face", "about": "These values are gathered from the members' own records, and the series may have further members that aren't given here. A pair of members is compared in the methods that have both. The methods disagree on it if two put it in opposite orders, each by more than any stated margin, and it's otherwise too close to tell if one is within that margin. Signs are counted likewise. A percentage is null where the mean size is within the margin. Agreement between methods doesn't show that they're right.", "quantities": [{"quantity": "the reaction's energy, in eV", "methods_and_checks": ["Plane-wave PAW DFT. rev-vdW-DF2 made the structures and vibrations, from starts that learned potentials proposed, and r²SCAN+rVV10, optB88-vdW and RPBE are single points on those structures. optB88-vdW is close kin to rev-vdW-DF2, so their agreement shows little, and RPBE has no dispersion, so it binds large fragments too weakly. A star marks what is adsorbed. Each fragment is alone in its cell on a clean face, where a film that grows is crowded and rough. Energies are electronic, with no zero-point energy unless they say so. Against 9 binding energies of H, O and small molecules on Ru, Rh and Ir, derived from measurements, the mean absolute error was 0.33 eV (29% of the mean size) in rev-vdW-DF2, 0.49 (43%) in r²SCAN+rVV10, 0.33 (29%) in optB88-vdW and 0.29 (25%) in RPBE. In rev-vdW-DF2, all of them were too strong. RPBE's error is mostly that of NH₃ and two alkanes, which it binds too weakly or not at all. In rev-vdW-DF2, 7 differences between them of over 0.2 eV (0.61 on average) were 25% off, and 100% had the right sign. So rev-vdW-DF2 missed our pass mark (0.2 eV and 25%, with differences under 50% off and 85% right in sign). Trends between faces are barely tested. No measured case had a halogen, a precursor or a large ligand, or was on Mo or a compound."], "members": [{"member": "Ru(0001)", "rev-vdW-DF2": -0.35, "r²SCAN+rVV10": -0.42, "optB88-vdW": -0.27, "RPBE": -0.29}, {"member": "Ru(10-11)", "rev-vdW-DF2": -0.79, "r²SCAN+rVV10": -0.89, "optB88-vdW": -0.67, "RPBE": -0.7}], "agreement": {"margin": 0.05, "all methods but RPBE": {"on_each_member's_sign": {"agree": 2, "disagree": 0}, "on_each_pair's_order": {"agree": 1, "disagree": 0}}, "all methods": {"on_each_member's_sign": {"agree": 2, "disagree": 0}, "on_each_pair's_order": {"agree": 1, "disagree": 0}}, "r²SCAN+rVV10 against rev-vdW-DF2": {"on_each_member's_sign": {"agree": 2, "disagree": 0}, "on_each_pair's_order": {"agree": 1, "disagree": 0}, "mean_difference": -0.085, "mean_absolute_difference_as_percent_of_the_mean_size": 14.9, "mean_absolute_difference_in_changes_between_members_as_percent_of_their_mean_size": 6.8}, "optB88-vdW against rev-vdW-DF2": {"on_each_member's_sign": {"agree": 2, "disagree": 0}, "on_each_pair's_order": {"agree": 1, "disagree": 0}, "mean_difference": 0.1, "mean_absolute_difference_as_percent_of_the_mean_size": 17.5, "mean_absolute_difference_in_changes_between_members_as_percent_of_their_mean_size": 9.1}, "RPBE against rev-vdW-DF2": {"on_each_member's_sign": {"agree": 2, "disagree": 0}, "on_each_pair's_order": {"agree": 1, "disagree": 0}, "mean_difference": 0.075, "mean_absolute_difference_as_percent_of_the_mean_size": 13.2, "mean_absolute_difference_in_changes_between_members_as_percent_of_their_mean_size": 6.8}}}, {"quantity": "the barrier, as the rise from the reactants to the highest of them, the top and the products, in eV", "methods_and_checks": ["Plane-wave PAW DFT. rev-vdW-DF2 made the structures and vibrations, from starts that learned potentials proposed, and r²SCAN+rVV10, optB88-vdW and RPBE are single points on those structures. optB88-vdW is close kin to rev-vdW-DF2, so their agreement shows little, and RPBE has no dispersion, so it binds large fragments too weakly. A star marks what is adsorbed. Each fragment is alone in its cell on a clean face, where a film that grows is crowded and rough. Energies are electronic, with no zero-point energy unless they say so. Against 15 barriers of small molecules on Ru, Rh, Ir and NiAl, derived from measurements (three are those of functionals that match molecular beams, one of them RPBE), the mean absolute error was 0.41 eV (46% of the mean size) in rev-vdW-DF2, 0.50 (55%) in r²SCAN+rVV10, 0.35 (39%) in optB88-vdW and 0.16 (18%) in RPBE. On average rev-vdW-DF2 put the 7 from the gas 0.56 eV (77%) too low, the 5 splittings on the surface 0.29 eV (31%) too low and the 3 recombinations 0.28 eV (22%) too high. In rev-vdW-DF2, 29 differences between them of over 0.2 eV (0.87 on average) were 58% off, and 86% had the right sign. So rev-vdW-DF2 missed our pass mark (0.2 eV and 25%, with differences under 50% off and 85% right in sign). RPBE met it. Trends between faces are barely tested. No measured case had a halogen, a precursor or a large ligand, or was on Mo or a silicide."], "members": [{"member": "Ru(0001)", "rev-vdW-DF2": 0.64, "r²SCAN+rVV10": 0.66, "optB88-vdW": 0.72, "RPBE": 0.68}, {"member": "Ru(10-11)", "rev-vdW-DF2": 0.58, "r²SCAN+rVV10": 0.6, "optB88-vdW": 0.66, "RPBE": 0.57}], "agreement": {"margin": 0.05, "all methods but RPBE": {"on_each_member's_sign": {"agree": 2, "disagree": 0}, "on_each_pair's_order": {"agree": 1, "disagree": 0}}, "all methods": {"on_each_member's_sign": {"agree": 2, "disagree": 0}, "on_each_pair's_order": {"agree": 1, "disagree": 0}}, "r²SCAN+rVV10 against rev-vdW-DF2": {"on_each_member's_sign": {"agree": 2, "disagree": 0}, "on_each_pair's_order": {"agree": 1, "disagree": 0}, "mean_difference": 0.02, "mean_absolute_difference_as_percent_of_the_mean_size": 3.3, "mean_absolute_difference_in_changes_between_members_as_percent_of_their_mean_size": 0.0}, "optB88-vdW against rev-vdW-DF2": {"on_each_member's_sign": {"agree": 2, "disagree": 0}, "on_each_pair's_order": {"agree": 1, "disagree": 0}, "mean_difference": 0.08, "mean_absolute_difference_as_percent_of_the_mean_size": 13.1, "mean_absolute_difference_in_changes_between_members_as_percent_of_their_mean_size": 0.0}, "RPBE against rev-vdW-DF2": {"on_each_member's_sign": {"agree": 2, "disagree": 0}, "on_each_pair's_order": {"agree": 1, "disagree": 0}, "mean_difference": 0.015, "mean_absolute_difference_as_percent_of_the_mean_size": 4.1, "mean_absolute_difference_in_changes_between_members_as_percent_of_their_mean_size": 83.3}}}]}